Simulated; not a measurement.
{"formula": "Pb(N3)Br", "space_group": "Pnma", "property": "elastic stiffness", "method": {"name": "r²SCAN, from the stresses under strains of about 1% with the atoms relaxed, at 0 K", "program": "dft", "known_error": "In our tests of r²SCAN on semiconductors and insulators without moments, the bulk modulus was typically 6% from the measured one (167 crystals), and the shear modulus 4%, mostly too high (57)."}, "notes": ["The constants are the independent ones, in Voigt's notation, with x along a and y in the plane of a and b.", "The first three moduli are a polycrystal's, as Hill's means of Reuss's and Voigt's bounds, and they give the sound speeds and the Debye temperature. The hydrostatic bulk modulus is a single crystal's, in the limit of zero pressure. The minimum conductivity is Cahill's estimate of what vibrations alone would carry in the same solid fully disordered, at high temperature, and isn't the crystal's.", "An elastically stable crystal can still have unstable vibrations.", "The values leave out spin–orbit coupling.", "The remaining notes are on the crystal's structure and ground state.", "r²SCAN makes azides too stable beside N₂. So an azide can seem stable though the real one would release energy by giving off N₂.", "Without spin–orbit coupling, the gap in r²SCAN of a halide of Tl or Pb is typically about 10% too narrow.", "With spin–orbit coupling a gap in r²SCAN is usually too narrow, so it needn't be nearer the real one than the gap without."], "structure": {"cell": {"a": 7.947, "b": 4.262, "c": 11.264}, "sites": [["Pb", "4c", 0.2279, 0.25, 0.0686], ["N", "4c", 0.0019, 0.25, 0.8954], ["N", "4c", 0.0698, 0.25, 0.8009], ["N", "4c", 0.138, 0.25, 0.7104], ["Br", "4c", 0.1485, 0.25, 0.4018]], "relaxed_in": "r²SCAN", "starting_structure": "a calculated one from the Open Quantum Materials Database"}, "values": {"bulk_modulus_GPa": 28.1, "shear_modulus_GPa": 15.8, "young_modulus_GPa": 39.8, "poisson_ratio": 0.26, "elastically_stable": true, "elastic_constants_GPa": {"C11": 42.1, "C12": 28.8, "C13": 20.0, "C22": 56.3, "C23": 20.1, "C33": 30.3, "C44": 20.1, "C55": 23.8, "C66": 23.4}, "density_g_per_cm3": 5.73, "hydrostatic_bulk_modulus_GPa": 26.6, "bulk_modulus_bounds_GPa": [26.6, 29.6], "shear_modulus_bounds_GPa": [14.1, 17.4], "universal_anisotropy_index": 1.3, "bulk_over_shear_modulus": 1.78, "young_moduli_along_x_y_z_GPa": [23.3, 34.6, 19.7], "linear_compressibilities_along_x_y_z_per_TPa": [9.37, 4.45, 23.9], "longitudinal_sound_speed_km_per_s": 2.93, "transverse_sound_speed_km_per_s": 1.66, "mean_sound_speed_km_per_s": 1.84, "debye_temperature_K": 205, "minimum_lattice_thermal_conductivity_W_per_m_K": 0.49}, "ground_state": {"method": "r²SCAN", "program": "dft", "energy_above_hull_meV_per_atom": 303, "magnetic_order": "none"}, "run_times": {"this_property": ["r²SCAN relaxation in a fixed cell for the elastic constants, 7 runs (20 atoms, 48 k-points): from 6 s (1 step) to 39 s (8 steps) on 16 vCPUs, summing to 2.5 min."]}}